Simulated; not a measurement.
{"formula": "TaNb2Rh5", "space_group": "Pbam", "property": "Bader charges", "method": {"name": "r²SCAN, with Bader's analysis of the density", "program": "our DFT code", "known_error": "In our tests on over 100 crystals, our DFT code's and VASP's mean charges of an element differed by 0.01 e in the median, and by about 0.3 e at most, in perchlorates, where our DFT code's match a calculation with all the electrons."}, "notes": ["Sites are numbered by element in the order of the structure's list, and are given only where an element's atoms differ by 0.05 e or more.", "A Bader charge is not an oxidation state: in a salt it's usually smaller, and in an alloy it also counts how the atoms share the space.", "Our own script averages the atoms' charges, and gives any maximum of the density on a bond between two like atoms of a non-metal or metalloid to those atoms.", "Electrons between the atoms, as in an electride, count as an atom's unless the density has a maximum there.", "The values leave out spin–orbit coupling."], "values": {"mean_charges_e": {"Ta": 1.32, "Nb": 1.36, "Rh": -0.81}, "charges_of_unlike_sites_e": {"Rh1": -0.84, "Rh2": -0.73, "Rh3": -0.87}, "mean_basin_volumes_Å3": {"Ta": 13.3, "Nb": 12.7, "Rh": 16.7}}, "structure": {"cell": {"a": 5.561, "b": 11.068, "c": 3.961}, "sites": [["Ta", "2a", 0, 0, 0], ["Nb", "4h", 0.1952, 0.3588, 0.5], ["Rh", "2c", 0, 0.5, 0], ["Rh", "4g", 0.0348, 0.7538, 0], ["Rh", "4h", 0.2201, 0.1154, 0.5]], "relaxed_in": "r²SCAN", "starting_structure": "a calculated one from the Alexandria database"}, "ground_state": {"method": "r²SCAN", "program": "our DFT code", "energy_above_hull_meV_per_atom": 46, "magnetic_order": "none"}, "run_times": {"this_property": ["Our DFT code, r²SCAN single point with Bader charges (16 atoms, 378 k-points): 34 s on 16 vCPUs (Intel Xeon)."]}}